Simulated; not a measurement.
{"molecule": "CH2tBu", "what": "The cross section and rate for the ionisation of neopentyl radical by electrons, with its polarisability, in the gas", "formula": "C5H11", "smiles": "[CH2]C(C)(C)C", "about": "Each species is calculated as one molecule in vacuum, in its lowest form found. Molecules are chosen to fill series, and some have never been made.", "method": {"structure": "The lowest form found of the neutral, a doublet, from starts that the learned potential OrbMol-v2 proposed. It was relaxed in ωB97X-D3(BJ), in PySCF.", "cross_section": "The binary-encounter-Bethe (BEB) model of Kim and Rudd (Phys. Rev. A 50, 3954), a formula with no fitted constant, on the binding and kinetic energies of Hartree–Fock orbitals from PySCF 2.15.1. Those are in def2-TZVP. The level with the largest share (99%) of the orbital that ωB97X-D3(BJ)'s ion lacks is moved to ωB97M-V's vertical ionisation energy, as is any that lies above that, and the others keep Hartree–Fock's energies, which are often too deep. The rates depend strongly on those levels, so they're rougher than the peak. It's the total over all the ions that a collision gives, but leaves out excitation followed by autoionisation. Orbitals of like energies are listed together.", "on_G₀W₀'s_levels": "The same sum, on ωB97X-D3(BJ)'s orbitals in that basis, with their binding energies from PySCF's G₀W₀ (density-fitted, by analytic continuation), and with no level moved. Each estimates a band of the photoelectron spectrum, without spin–orbit coupling, though beyond about 20 eV a real band often breaks up into satellites. Levels that DFT puts deeper than 40 eV only keep DFT's energies, and are marked so. A level's make-up is Löwdin's, in the free atoms' orbitals. Each spin has levels of its own, which only roughly stand for the ion's multiplets.", "dipole_and_polarisability": "ωB97M-V without its VV10 term, in PySCF, with all electrons in x2c-TZVPPall and diffuse functions. The polarisability is the electronic part alone, from the dipole in small static fields."}, "checks_against_measurements": ["On 13 measured peak cross sections of main-group molecules (etchants, CO2 and halides of Si, Ga, Ge and Sn), BEB on Hartree–Fock's levels is off by a mean of 1.54 Å² (20.6%), and it misses the limits that were set beforehand (20% in values, 50% in their differences, and 85% of those with the right sign). Its mean signed error is -9.8%, and its largest is 3.71 Å². Its differences between related molecules are 38% off, and 10 of the 11 that are clearly not zero have the right sign. On those 13, BEB on G₀W₀'s levels is off by 22.7%, and misses the limits too. On 7 more (alcohols, oxides of nitrogen and C2H2), which are too few to judge, the two are off by 12.5% and 20.6%, or 16.1% and 19.5% with a rough value for SiMe4.", "The rates, and the cross sections away from the peak, aren't checked.", "On 240 measured photoelectron bands up to 20 eV, of 50 small closed-shell molecules with no metal (matched in order), G₀W₀ is off by a mean of 0.24 eV (1.6%) and at most 1.0 eV, which passes the limit of 3% that was set beforehand. On 58 measured first bands of closed shells, many with heavy atoms, G₀W₀ is off by a mean of 0.15 eV (1.3%) and at most 0.5 eV, which passes the limit of 3% that was set beforehand. Radicals' aren't checked.", "On 16 measured polarisabilities (of hydrides, halides, three metallocenes and OsO4), ωB97M-V is off by a mean of 0.31 Å³ (3.6%), which passes the limit of 6% that was set beforehand, as do its trends. It had no case like this one, so this counts as unchecked."], "vertical_ionisation_energy_eV": {"ωB97M-V": 8.09, "PBE0-D3(BJ)": 8.21, "r²SCAN-D4": 8.29, "B2GP-PLYP-D3(BJ)": 8.14, "CCSD(T)": 8.21}, "Hartree–Fock_orbitals_[binding_eV,kinetic_eV,electrons]": [[9.5, 34.8, 1, "moved to the ionisation energy"], [12.5, 34.4, 4], [12.9, 33.4, 2], [13.9, 28.3, 4], [14.6, 26.6, 2], [15.2, 25.6, 2], [16.2, 25.9, 2], [16.7, 25.6, 4], [19.7, 34.3, 2], [23.4, 34.9, 1], [25.2, 35.0, 5], [29.9, 34.9, 2], [305.3, 435.9, 10]], "BEB_cross_section_Å²": {"10 eV": 0.203, "12 eV": 0.403, "15 eV": 1.33, "20 eV": 4.21, "30 eV": 8.67, "50 eV": 12.5, "70 eV": 13.3, "100 eV": 13.0, "200 eV": 10.3, "500 eV": 5.99, "1000 eV": 3.62}, "its_peak": {"eV": 75, "Å²": 13.3}, "BEB_rate_coefficient_for_Maxwellian_electrons_m³_per_s": {"kT = 2 eV": {"value": 3e-16, "with_the_methods'_highest_and_lowest_ionisation_energies": [2.7e-16, 3e-16]}, "kT = 3 eV": {"value": 2.3e-15, "with_the_methods'_highest_and_lowest_ionisation_energies": [2.2e-15, 2.3e-15]}, "kT = 5 eV": {"value": 1.5e-14, "with_the_methods'_highest_and_lowest_ionisation_energies": [1.5e-14, 1.5e-14]}, "kT = 10 eV": {"value": 8.5e-14, "with_the_methods'_highest_and_lowest_ionisation_energies": [8.5e-14, 8.5e-14]}}, "on_G₀W₀'s_levels": {"G₀W₀_levels_[binding_eV,kinetic_eV,electrons,make-up]": [[8.4, 34.7, 1, "95% C 2p"], [11.8, 35.0, 4, "74% C 2p, 23% H 1s"], [12.1, 34.3, 2, "72% C 2p, 26% H 1s"], [13.3, 29.0, 4, "57% C 2p, 42% H 1s"], [13.8, 27.2, 2, "62% C 2p, 36% H 1s"], [14.5, 26.0, 2, "62% C 2p, 36% H 1s"], [15.1, 26.5, 2, "69% C 2p, 26% H 1s"], [15.6, 26.2, 4, "66% C 2p, 27% H 1s"], [18.0, 35.4, 2, "40% C 2p, 32% H 1s"], [21.2, 35.9, 1, "46% C 2s, 28% H 1s"], [22.3, 35.7, 5, "48% C 2s, 32% H 1s"], [25.9, 35.6, 2, "67% C 2s"], [279.4, 435.5, 10, "99% C 1s", "DFT's"]], "BEB_cross_section_Å²": {"10 eV": 0.156, "12 eV": 0.379, "15 eV": 1.71, "20 eV": 5.07, "30 eV": 10.0, "50 eV": 14.0, "70 eV": 14.7, "100 eV": 14.2, "200 eV": 11.2, "500 eV": 6.47, "1000 eV": 3.9}, "its_peak": {"eV": 72, "Å²": 14.7}, "BEB_rate_coefficient_for_Maxwellian_electrons_m³_per_s": {"kT = 2 eV": 3.2e-16, "kT = 3 eV": 2.6e-15, "kT = 5 eV": 1.8e-14, "kT = 10 eV": 9.9e-14}, "agreement": "Its first level, at 8.39 eV, is 4% above ωB97M-V's vertical ionisation energy. Its peak is 10% above that on Hartree–Fock's levels, and its rate at kT = 3 eV is 16% above theirs."}, "in_ωB97M-V": {"dipole_moment_D": 0.29, "mean_polarisability_Å³": 9.77}, "atoms_in_ωB97X-D3(BJ)_Å": "C 0.000 0.000 0.000; C 0.569 -1.325 0.422; C 1.786 -1.674 -0.451; C 1.016 -1.239 1.900; C -0.501 -2.421 0.285; H 0.660 0.804 -0.342; H -1.042 0.252 0.224; H 1.500 -1.754 -1.512; H 2.567 -0.901 -0.366; H 2.227 -2.636 -0.141; H 1.438 -2.202 2.233; H 0.165 -0.992 2.556; H 1.786 -0.463 2.035; H -1.383 -2.190 0.904; H -0.835 -2.518 -0.761; H -0.105 -3.398 0.610", "run_times": ["ωB97X-D3(BJ) relaxations of a neutral species, with its vibrations, and its single points in four functionals and with spin–orbit coupling, and its ions at that structure, its Hartree–Fock orbitals and its dipole in small fields, in PySCF (16 atoms): 777 s on 4 vCPUs (AMD EPYC).", "ωB97X-D3(BJ) single points of a neutral and its cation, with the neutral's Hartree–Fock orbitals and G0W0 levels, in PySCF (16 atoms): 69 s on 4 vCPUs (AMD EPYC)."]}